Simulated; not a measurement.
{"formula": "EuAuSb", "space_group": "P6_3/mmc", "property": "a calculation that gave no result", "of": "relaxed structure and ground state", "method": {"name": "optB86b-vdW", "program": "VASP 6.6.1", "in_general": "The crystal is relaxed with density functional theory in VASP, a plane-wave PAW code, using optB86b-vdW, a nonlocal van der Waals functional, with spin. DFT starts from a learned potential's guess (PET-MAD or PET-OMat) where that lies near the starting structure, and from the starting structure too where the guess goes far. A few collinear magnetic orders are tried wherever a moment survives, and the relaxation keeps the starting symmetry unless such an order lowers it. All this is at 0 K, for perfectly ordered crystals, without zero-point energy, spin–orbit coupling or a Hubbard U. VASP gives the energies, forces and stresses, and our own optimiser moves the atoms and the cell, with the stress corrected for the finite cutoff."}, "notes": ["Its times may leave out other runs that it had begun."], "structure": {"relaxed_in": null, "starting_structure": "a measured one from the Crystallography Open Database", "before_relaxation": {"space_group": "P6_3/mmc", "cell": {"a": 4.669, "c": 8.486}, "sites": [["Eu", "2a", 0, 0, 0], ["Au", "2c", "1/3", "2/3", 0.25], ["Sb", "2d", "1/3", "2/3", 0.75]]}}, "notes_on_the_results": {"notes": ["The electrons did not reach self-consistency."]}, "run_times": {"this_calculation": ["VASP, optB86b-vdW single point, 12 runs (spin-polarised): from 84 s (6 atoms, 196 k-points, light settings) to 33 min (12 atoms, 300 k-points) on 16 vCPUs, summing to 1.8 h.", "The learned potential PET-OMat, finite-difference Hessian to precondition DFT's relaxation (6 atoms): 10 s on 4 vCPUs (AMD EPYC).", "VASP, optB86b-vdW relaxation (6 atoms, 196 k-points, spin-polarised, 4 steps): 10 min on 16 vCPUs (AMD EPYC).", "VASP, optB86b-vdW single point with band energies, with its SCF unconverged, 2 runs (6 atoms, 600 k-points, spin-polarised): 20 to 67 min each on 16 vCPUs.", "VASP, check of an input that wasn't run, unfinished: 3 s on 16 vCPUs (AMD EPYC).", "Together these used 54 vCPU-hours."]}}